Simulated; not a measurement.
{"formula": "Sm", "space_group": "R-3m", "property": "relaxed structure and ground state", "method": {"name": "PBE+D3", "program": "our DFT code", "in_general": "The crystal is relaxed with density functional theory in our DFT code, a plane-wave PAW code, using PBE+D3, with spin. That is PBE, a GGA functional, with the D3(BJ) correction for dispersion forces. DFT starts from a learned potential's guess (PET-MAD or PET-OMat) where that lies near the starting structure, and from the starting structure too where the guess goes far. A few collinear magnetic orders are tried wherever a moment survives, and the relaxation keeps the starting symmetry unless such an order lowers it. All this is at 0 K, for perfectly ordered crystals, without zero-point energy, spin–orbit coupling or a Hubbard U.", "caveats": ["Holding 4f in the core can leave false steps in formation energy against La and Lu, which keep it in the valence. We haven't measured them in PBE+D3. A frozen 4f shell overstates the lanthanides' contraction. In our r²SCAN tests against measured cells, insulators' volumes were typically 2% too large with Pr or Nd and 1 to 2% too small with Dy to Tm, against 0.5% too large with Y, La or Lu.", "Our PAW files hold the 4f electrons of Sm in the core, as those of a trivalent ion, so its 4f moments and levels are left out unless a method treats that shell by name."]}, "notes": ["Sm is calculated as trivalent, with its 4f electrons held in the core, so their moment and levels are left out. Its PAW file is pslibrary's, regenerated by Quantum ESPRESSO 7.5's atomic code with an added f projector that was set by agreement with VASP.", "Holding 4f in the core can leave false steps in formation energy against La and Lu, which keep it in the valence. We haven't measured them in PBE+D3. A frozen 4f shell overstates the lanthanides' contraction. In our r²SCAN tests against measured cells, insulators' volumes were typically 2% too large with Pr or Nd and 1 to 2% too small with Dy to Tm, against 0.5% too large with Y, La or Lu."], "values": {"volume_Å3_per_atom": 32.25, "density_g_per_cm3": 7.74, "formation_energy_eV_per_atom": 0.0, "band_gap_eV": 0.0, "magnetic_order_without_4f_moments": "none"}, "structure": {"cell": {"a": 3.597, "c": 25.912}, "sites": [["Sm", "3a", 0, 0, 0], ["Sm", "6c", 0, 0, 0.2225]], "relaxed_in": "PBE+D3", "starting_structure": "a measured one from the Crystallography Open Database", "before_relaxation": {"space_group": "R-3m", "cell": {"a": 3.621, "c": 26.249}, "sites": [["Sm", "3a", 0, 0, 0], ["Sm", "6c", 0, 0, 0.2222]]}}, "measured": ["Measured at an unlisted temperature: a = 3.621 Å and c = 26.249 Å (Daane et al., Acta Crystallographica, 1954; COD 9014498). The relaxed volume is 2.6% smaller. In the measured cell, the relaxed fractional coordinates put every atom within 0.01 Å of its measured place."], "notes_on_the_results": {"notes": ["Relaxed Sm: space group R-3m, 3 atoms in the primitive cell, 32.25 Å³ per atom, 7.74 g/cm³", "Neighbours: Sm1 has 12 Sm (6 at 3.54 and 6 at 3.60 Å) [cuboctahedron]. Sm2 has 12 Sm (3 at 3.54, 3 at 3.56 and 6 at 3.60 Å) [anticuboctahedron].", "Formation energy: 0.000 eV per atom, from rhombohedral Sm (space group R-3m).", "Magnetism: no moments. No lower state came from starting with parallel or opposed spins. Sm's 4f moment is left out, since its 4f electrons are held in the core.", "Band gap (PBE+D3): none, so it is a metal. The density of states at the Fermi level, averaged over about 0.1 eV, is 1.20 per eV per atom."]}, "run_times": {"this_calculation": ["Our DFT code, PBE+D3 single point, 6 runs: from 2 s (3 atoms, 100 k-points, spin-polarised) to 28 s (6 atoms, 216 k-points, spin-polarised, light settings) on 4 vCPUs, summing to 59 s.", "Our DFT code, PBE+D3 relaxation (3 atoms, 432 k-points, 4 steps): 8 s on 4 vCPUs (Intel Xeon).", "Our DFT code, PBE+D3 relaxation (3 atoms, 2,700 k-points, 4 steps): 7 s on 16 vCPUs (AMD EPYC).", "Our DFT code, PBE+D3 single point with band energies (3 atoms, 578 k-points, bands at 267 k-points): 13 s on 4 vCPUs (Intel Xeon).", "s-dftd3, D3 dispersion energies at several volumes (3 atoms): 1 s on 4 vCPUs (Intel Xeon).", "Together these used 7.3 vCPU-minutes."]}}